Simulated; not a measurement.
{"formula": "Y5Ag", "space_group": "P4/mmm", "property": "orbital make-up of the electronic states", "method": {"name": "r²SCAN, with Löwdin's projections of the states", "program": "our DFT code", "known_error": "In our tests on 61 crystals, our DFT code and VASP agreed within 0.05 eV on a centre and 1 point on a share nine times in ten, but another choice of orbitals often changes a share by 10 to 60% of itself, and typically moves a centre by 0.1 eV, or by 0.3 for an early metal's d and 0.7 for a metal's p."}, "notes": ["Our DFT code projects the states on free atoms' orbitals, made orthogonal by Löwdin's method, and our own script averages over energy, so counts and shares are approximate.", "A shell's centre is the mean energy of the middle 80% of its filled states, over all its element's atoms, and its marks are the means around their 10% and 90% points. Its count includes its share of the bonds, so a formally empty shell has one too.", "Energies are from the Fermi level, and states are counted down to −12 eV, or −17 for Y 4d. A shell may have gaps between its marks, so its centre is a mean and needn't be a level. Weight in a distant band can pull a mark far out, and the centre too.", "Densities of states are of both spins, and are converged to about 5%, except beside narrow peaks and in dips. Those at the Fermi level are averaged over about 0.1 eV, so beside a steep edge they take in its tail.", "The rest of the states lies in shells that aren't named, such as most elements' outer s, or in no orbital, as between the atoms. Most metals' empty p shells aren't projected on, so their neighbours' counts and shares take in part of that weight.", "The d shell of Y is wide enough to take in part of the neighbours' states, so its weight in the filled states and at the Fermi level can be too high.", "The remaining notes are on the crystal's structure and ground state.", "r²SCAN can give a metal moments that are too large, or that the real one lacks, and can choose the wrong order."], "values": {"filled_shells": {"Y 4d": {"electrons_per_atom": 2.1, "centre_eV": -1.0, "lower_mark_eV": -2.7, "upper_mark_eV": -0.2}, "Ag 4d": {"electrons_per_atom": 9.7, "centre_eV": -5.13, "lower_mark_eV": -5.4, "upper_mark_eV": -4.8}}, "states_at_the_fermi_level_per_eV_per_atom": 0.97, "mean_states_per_eV_per_atom_in_ranges_from_the_fermi_level": {"−1.5 to 0 eV": 1.03, "−0.3 to 0 eV": 1.14, "0 to 0.3 eV": 0.92, "0 to 1.5 eV": 1.21}, "shares_at_the_fermi_level_percent": {"Y 4d": 81, "Ag 4d": 1, "the rest": 18}, "states_at_the_fermi_level_per_eV_per_atom_of_its_element": {"Y 4d": 0.93, "Ag 4d": 0.053}}, "structure": {"cell": {"a": 3.674, "c": 13.487}, "sites": [["Y", "1a", 0, 0, 0], ["Y", "2g", 0, 0, 0.3668], ["Y", "2h", 0.5, 0.5, 0.1861], ["Ag", "1d", 0.5, 0.5, 0.5]], "relaxed_in": "r²SCAN", "starting_structure": "a calculated one from the Alexandria database"}, "ground_state": {"method": "r²SCAN", "program": "our DFT code", "energy_above_hull_meV_per_atom": 49, "magnetic_order": "ferrimagnetic"}, "notes_on_the_results": {"notes": ["Within 1.5 eV of the Fermi level the density of states, per eV and atom and averaged over about 0.1 eV, is highest (1.74) at +1.20 eV. Within 1.5 eV of the Fermi level it is lowest (0.76) at the lower end of that range."]}, "run_times": {"this_property": ["Our DFT code, r²SCAN single point with density of states (6 atoms, 300 k-points, 1,620-point k-mesh for the density of states, spin-polarised): 24 s on 16 vCPUs (AMD EPYC)."]}}